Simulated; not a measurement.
{"formula": "Mn2IrS6", "space_group": "P-1", "property": "Mössbauer parameters", "of": {"nucleus": "193Ir"}, "method": {"name": "r²SCAN+rVV10", "program": "dft", "known_error": "These runs use the DFT code's usual PAW data, as the ground state did."}, "notes": ["The hyperfine field rests on the calculated magnetic order, leaves out its orbital and dipolar parts, which can be as large, and isn't given as a value. It has hardly been tested at this nucleus, and may be several times off.", "Spin–orbit coupling is left out, which can move the gradients at and beside Ir. In our tests it moved some heavy elements' by next to nothing, and Bi's in Bi₂Se₃ by over half.", "The gradients are those of the magnetic state, whose order, uneven filling of the orbitals or slight distortion can give a site a gradient or an asymmetry that the structure's symmetry forbids.", "The remaining notes are on the crystal's structure and ground state.", "r²SCAN+rVV10 can choose the wrong magnetic order, or give one to a crystal that really has none."], "caution": "The crystal's structure or ground state is in some doubt; see the notes after the results.", "structure": {"cell": {"a": 6.533, "b": 7.678, "c": 7.791, "alpha": 97.86, "beta": 102.36, "gamma": 115.08}, "sites": [["Mn", "2i", 0.234, 0.1549, 0.1531], ["Mn", "2i", 0.2485, 0.8302, 0.8364], ["Ir", "2i", 0.2822, 0.4987, 0.4991], ["S", "2i", 0.116, 0.7234, 0.5156], ["S", "2i", 0.1269, 0.4064, 0.1723], ["S", "2i", 0.1281, 0.0759, 0.8365], ["S", "2i", 0.3597, 0.2288, 0.4737], ["S", "2i", 0.378, 0.9244, 0.1532], ["S", "2i", 0.391, 0.5975, 0.8235]], "relaxed_in": "r²SCAN+rVV10", "starting_structure": "a calculated one from the Alexandria database"}, "values": {"sites": {"Ir": {"isomer_shift_mm_per_s": -0.46, "quadrupole_splitting_mm_per_s": -4.19, "Vzz_1e21_V_per_m2": -26.7, "asymmetry": 0.35, "Vzz_axis": "towards a neighbouring S", "contact_hyperfine_field_T": null}}}, "ground_state": {"method": "r²SCAN+rVV10", "program": "dft", "energy_above_hull_meV_per_atom": 64, "magnetic_order": "antiferromagnetic"}, "notes_on_the_results": {"notes": ["The parameters are for atoms at rest. Velocities are for the γ ray of 73 keV. The splitting has the sign of eQVzz, for the ground level's tabulated quadrupole moment Q of +751 mb (Stone, IAEA, INDC(NDS)-0833, 2021).", "At Ir the calculation gives a contact hyperfine field of size 17.9 T.", "By Löwdin's projections in the DFT code, Ir's d orbitals hold 7.70 electrons, and dxy + dx²−y² − (dxz + dyz)/2 − dz² is −0.36, with z along the axis of Vzz. These counts move charge from anions to cations, so they compare only between sites with like neighbours, and to about 0.03 electron. A positive imbalance makes Vzz more positive, but uneven p orbitals, which aren't counted, often outweigh it.", "The isomer shift is against Ir metal, from the density at the nucleus by a straight line that is fitted to the measured shifts of 7 sites. So few sites make the known error itself unsure, and five of them are complex ions, which we calculated in salts of our own choice.", "The remaining notes are on the crystal's structure and ground state.", "The crystal's relaxation began in space group C2/m with 9 atoms in the primitive cell, and didn't keep that symmetry.", "Against the structure on which the magnetic orders were first compared, the lowest one's relaxation shifts atoms by up to 0.22 Å.", "The ground state's band edges weren't searched for again with spin–orbit coupling, so its gap with that may be too wide.", "Calculated moments can open a gap as narrow as this crystal's in one that is really a metal, as r²SCAN's do in TaSe₂, though a real gap may also be wider."]}, "run_times": {"this_property": ["r²SCAN+rVV10 single point with electric field gradients (36 atoms, 160 k-points, spin-polarised): 5.6 min on 16 vCPUs (Intel Xeon).", "r²SCAN+rVV10 single point (36 atoms, 160 k-points, spin-polarised): 4.5 min on 16 vCPUs (AMD EPYC).", "Together these used 2.7 vCPU-hours."]}}